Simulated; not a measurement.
{"material": "amorphous Y₂Hf₂O₇", "nominal_atomic_percent": {"Hf": 18.18, "O": 63.64, "Y": 18.18}, "how_its_cells_were_made": "The learned potential PET-MAD-S 1.6 cooled 6 melts of about 99 atoms (starting temperature 4300 to 4500 K) at 98 to 860 K/ps, with its pressure corrected to DFT's, to 45% of their starting temperature, and then to 300 K in a few ps. VASP, in r²SCAN+rVV10 without spin, then relaxed each glass's atoms and volume at 0 K. Springs kept the hot anions from pairing. So fast a quench leaves more disorder than a real glass has, and the composition may really crystallise or unmix.", "cell": "Number 6 of 6. One cell's values scatter about the glass's.", "atoms_in_the_cell": {"Hf": 18, "O": 63, "Y": 18}, "structure": {"method": "A learned potential's quench, last relaxed in r²SCAN+rVV10 by our DFT code.", "cubic_cell_side_angstrom": 10.872, "positions_angstrom": {"Hf": [[5.88, 3.08, 4.61], [2.59, 10.87, 8.44], [1.75, 4.83, 0.18], [8.26, 8.57, 6.23], [7.54, 3.17, 1.41], [0.24, 5.8, 5.15], [5.77, 8.43, 3.86], [4.47, 2.99, 8.47], [7.21, 5.08, 9.66], [3.5, 0.01, 3.67], [8.19, 6.07, 3.86], [7.88, 8.33, 9.4], [10.31, 10.19, 0.67], [2.1, 0.99, 0.49], [2.84, 5.76, 3.11], [10.24, 2.66, 10.4], [0.52, 0.36, 5.29], [1.19, 3.09, 7.89]], "O": [[9.33, 6.79, 5.77], [8.37, 3.51, 10.4], [0.11, 4.1, 9.28], [1.15, 6.39, 9.84], [6.87, 7.86, 7.67], [8.18, 5.05, 2.09], [4.12, 4.13, 3.65], [7.17, 4.58, 4.96], [2.8, 4.18, 9.38], [6.45, 6.97, 10.09], [1.43, 6.4, 1.71], [7.28, 1.79, 5.28], [8.02, 4.95, 7.79], [4.3, 10.26, 7.65], [2.32, 4.35, 6.81], [2.6, 8.49, 8.49], [7.01, 7.42, 2.55], [4.37, 7.06, 3.2], [10.66, 8.25, 0.81], [0.08, 1.3, 0.92], [7.83, 10.33, 7.51], [9.43, 1.47, 9.05], [1.83, 1.49, 4.1], [0.71, 10.16, 9.79], [4.23, 7.0, 6.96], [0.18, 1.68, 6.86], [1.35, 10.26, 6.95], [5.45, 4.79, 8.66], [5.14, 9.91, 2.6], [6.89, 7.23, 5.14], [1.78, 7.06, 4.37], [8.96, 2.15, 2.25], [1.8, 9.82, 4.36], [8.85, 6.48, 10.01], [10.76, 4.21, 0.99], [4.52, 1.36, 4.78], [7.13, 9.77, 4.83], [1.37, 1.74, 9.52], [10.02, 1.68, 4.54], [6.3, 9.7, 9.87], [10.67, 4.42, 6.72], [6.07, 4.46, 0.47], [9.82, 10.08, 2.63], [4.35, 9.48, 5.02], [1.47, 4.45, 4.03], [3.65, 1.02, 1.89], [9.7, 4.46, 4.27], [5.99, 1.77, 7.99], [9.45, 8.3, 8.03], [1.01, 6.8, 6.84], [3.26, 10.47, 10.32], [1.57, 10.05, 1.5], [6.8, 1.35, 0.51], [9.81, 9.96, 5.59], [2.97, 1.88, 7.47], [4.02, 7.82, 10.84], [2.1, 2.98, 1.16], [10.0, 6.88, 3.31], [8.85, 9.96, 10.21], [4.91, 3.71, 6.28], [4.27, 2.03, 10.25], [6.1, 2.66, 2.68], [3.54, 5.21, 1.2]], "Y": [[0.12, 2.91, 2.9], [2.59, 8.46, 6.11], [4.82, 8.39, 8.82], [8.43, 0.45, 3.74], [6.08, 5.72, 6.68], [2.94, 3.09, 5.21], [2.65, 6.05, 8.13], [0.6, 8.5, 2.97], [5.88, 0.19, 6.33], [5.17, 10.76, 0.59], [1.92, 8.39, 10.63], [9.89, 6.22, 1.13], [10.16, 10.46, 8.09], [7.38, 0.82, 9.34], [10.12, 6.1, 8.14], [9.0, 3.25, 5.95], [5.38, 6.58, 1.11], [4.37, 3.16, 1.34]]}}, "density": {"method": "The volume that VASP's r²SCAN+rVV10 gave after the learned potential's quench.", "known_error": "It was 4% from the measured density (root mean square) in 45 oxide glasses and dense films.", "g_per_cm3": 7.52}, "thermal_conductivity": {"method": "Calculated by the harmonic theory of Allen and Feldman, in r²SCAN+rVV10 without spin, by our plane-wave PAW DFT code. That relaxed the cell's atoms again at its volume, to 0.003 eV/Å, and found its force constants by perturbation theory, at 500 eV and Γ. They were interpolated to 4×4×4 wavevectors, with the long-ranged forces of the Born charges. A mode's diffusivity sums its couplings to the others by the heat flux, and we gave that sum's delta function a Gaussian's standard deviation of 1.1 meV, which is four spacings of the lower half of the modes. The modes have Bose–Einstein statistics, and the structure is frozen at every temperature. Anharmonicity, the long free paths of sound waves, any electrons' heat and a film's interfaces are left out.", "known_error": "It usually reads low, and it failed its check on films. For about 55 bulk oxide glasses at room temperature, it gave a median 0.8 of the measured value, and 0.65 to 1.1 for eight in ten. About a quarter of those were measured as diffusivities, which we multiplied by our own heat capacities. For 19 oxide and nitride films the median was 0.8 too, but that range was 0.5 to 1.6, and it predicted the changes between one laboratory's films no better than assuming none. In–Zn and In–Ga–Zn oxides read 0.45 to 0.75, and no oxide of Hf or Zr could be checked. Other temperatures are nearly unchecked, and the cold values can be much lower still, as Si₃N₄'s was at 100 K.", "cautions": ["Some of these results are doubtful; see the notes after them."], "at_300_k_w_per_m_k": 0.888, "along_x_y_and_z_at_300_k_w_per_m_k": [0.942, 0.872, 0.849], "by_temperature_w_per_m_k": {"100 K": 0.45, "150 K": 0.622, "200 K": 0.745, "250 K": 0.83, "300 K": 0.888, "400 K": 0.958, "500 K": 0.996, "600 K": 1.02}, "notes_on_the_results": {"cautions": ["In this cell, some interpolated modes away from Γ are imaginary, and are left out."]}}, "dielectric_response": {"method": "Perturbation theory in r²SCAN+rVV10 by our DFT code, on a shifted 2×2×2 mesh, with the ions' part from the harmonic modes at Γ. One soft mode can dominate that part in a cell.", "known_error": "These weren't themselves checked against measurements. In 356 oxide cells both constants were a median 2% above those of a method in VASP, whose static constant erred by about 25% against measured oxides. That one was 1.6 to 1.8 times too high for five of nine films with much La or Zr, and only 0.4 to 0.6 of the four highest measured constants, those of Nb₂O₅, SrTa₂O₆, LaLuO₃ and a bismuth borate.", "electronic_dielectric_constant": 4.21, "static_dielectric_constant": 21.2, "mean_born_charges_e": {"Hf": 4.87, "O": -2.48, "Y": 3.81}}, "notes_on_the_results": {"remarks": ["1 of the 6 melts showed Bragg peaks at first, and ended amorphous only when cooled again, faster."]}, "run_times": ["r²SCAN+rVV10 relaxation, perturbation theory with a field and Allen–Feldman sums in our DFT code (99 atoms): 666 s on 16 vCPUs (AMD EPYC)."]}